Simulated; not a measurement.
{"property": "capture of carriers at a defect's level", "host": "diamond", "formula": "C", "space_group": "Fd-3m", "defect": "Zn on a site of C", "symbol": "Zn_C", "level": "(+1/0)", "series": ["Capture at the levels of Zn_C in diamond", "Capture at the (+1/0) level of Zn_C in diamond, alone and with a neighbouring defect", "Capture at the (+1/0) level of defects on a site of C in diamond", "Capture at the (+1/0) level of Zn on a group-IV site, in several hosts"], "method": "Every value is calculated by DFT, and not measured, in our plane-wave PAW DFT code. Each is under its method's name: the screened hybrid HSE06; DD-r²SCAN, which is r²SCAN with a share of 1/ε∞ = 0.173 of unscreened exact exchange; the middle-range hybrid HISS; or plain r²SCAN, whose gap is too narrow. The cell has 216 sites, on r²SCAN's lattice, with a shifted 2×2×2 k-mesh and smooth cutoffs centred on 390 eV (HSE06, DD-r²SCAN, HISS and r²SCAN). Each charge's start came from a search of many sites, shapes and spins in r²SCAN and HSE06. HSE06 relaxed those starts. To find two states that a downhill path joins, one charge's structure is then given the other charge and relaxed. Each method relaxed both states at those spins, and followed each along the line through the minima, with closed shells kept unpolarised. Lower electronic states were searched for at both minima's structures, and not at the other points. The points take a looser SCF tolerance than the default, which moved a test's energy by under 0.2 meV. Where the carrier leaves its orbital on the defect, the difference of the two curves is extended as a straight line. Levels have Kumagai and Oba's correction (Phys. Rev. B 89, 195205), and count from that method's own band edges. Cross-sections follow Alkauskas, Yan and Van de Walle (Phys. Rev. B 90, 075202), on each method's anharmonic curves. All take HSE06's electron–phonon coupling with the bands within 26 meV of the edge, uncorrected for the cell's charge, and a point charge's Sommerfeld factor at HSE06's harmonic mean mass. That analysis is by our own code. There is no spin–orbit coupling, dispersion term, vibrational entropy or narrowing of the gap by vibrations.", "lab_check": {"result": "This kind missed most of the marks that were set before it was compared with measurements. Only its levels passed. The figures are HSE06's, mostly for Si, Ge and GaN, and no gate oxide or silicon nitride was checked.", "levels": "Passed in HSE06 and DD-r²SCAN, and missed in the other two. 55 of 57 were found, and missed by 0.13 eV on average (10% of the gap), and by up to 0.67. DD-r²SCAN's missed by 0.13, HISS's by 0.18 and r²SCAN's by 0.28. Differences within a host missed by 0.14 eV, which is 90% of their mean size, though those over 0.2 eV had the right sign in 93% of pairs. The only three in oxides (Ga₂O₃ and ZnO) were all about 0.4 eV too shallow (34 to 71% of their depth). HSE06's gaps of GaN and AlN are 8% too narrow, and the other hybrids' 5 to 16% too wide. Oxides' gaps may be further off.", "relaxation_energies": "Missed. 20 were too large by 0.17 eV on average (53% of the measured mean), as an offset and not a factor, and the other hybrids' were larger still. In GaN about 0.07 eV of that comes from how the measured ones are defined. Changes within a host were good to 28%, and those over 0.1 eV had the right sign in 96% of pairs. Ten phonon energies were 37% too low, largely as they leave out the ions beyond the cell.", "light": "Missed. All 16 energies were too low, by 0.45 eV on average (17%; DD-r²SCAN's missed by 12% and HISS's by 11%) and by up to 1.3 in ZnO, though changes over 0.2 eV within a host all had the right sign. Ten widths in GaN were within 11% on average, but their order was unreliable.", "cross_sections": "Missed badly. 30 of 44 got a value. The 16 that release under three times their relaxation energy were off by a median factor of 10, and by up to 10⁵. The other 14 were off by a median factor of about 6,000, and by up to 10¹⁰ or more, nearly all too low, as were all 7 at attractive centres.", "barriers": "Missed. The cross-sections' own had a value for only 11, which missed by 0.02 eV on average, or as much as their size. Of the 16 classical barriers on the curves, 8 were under 0.1 eV, and the rest were 0.12 to 2.3 eV. So a high barrier or a small cross-section here doesn't show that the real capture is slow."}, "known_error": "A random sample, of 69 levels of 25 defects, was repeated in HSE06 in a cell about twice as large, at one k-point. In gaps over 2 eV the levels moved by 0.3% of the gap on average, the relaxation energies by 1.5% of their mean and the barriers by 5% of theirs. In narrower gaps those were 1.3%, 7% and 27%, the last mostly in a few cases. Cross-sections typically moved under twofold, but at worst by over 10⁵ (in Ge). By the later, fuller set of those repeats, about one in nine distances between the minima, and one in seven Huang–Rhys factors, moved by 10% or more. Searching 26 crossings in all coordinates changed their barriers by about 20% of their mean, and lowered 5 by over 0.1 eV. In a small cell, VASP's HSE06 repeated 172 sums of the two relaxation energies to 0.3% of their mean in the wider gaps, and to 0.5% in the narrower. In one more it ended in another electronic state, and was 55% higher. A barrier that rests on an extended curve is rough. Searching 47 defects again, with three times the random moves, found a state that was over 0.1 eV lower at 5 of their 154 stable charges (3%), all in oxides.", "definitions": "Q is the mass-weighted distance along the straight line from the higher charge's minimum (x = 0) to the lower's (x = 1). A charge's relaxation energy is its energy at the other's structure above its own minimum. Its phonon energy is from the cell's curvature along Q about that minimum, and its Huang–Rhys factor counts the phonons in its relaxation. A barrier on the curves is the least classical energy at which the two states meet, with the carrier at its band's edge. Tunnelling or a crossing off the line can make a real activation energy far lower, and a repulsive centre's field adds to it. Marcus's is (released − λ)²/4λ, for the mean relaxation energy λ, where the two are within twofold. A capture is inverted if it releases more than the final charge's relaxation energy. Light's energies are vertical ones, between the level and that band's edge. They're given where they lie in the gap and both charges keep the carrier on the defect, and don't show that it glows. A width is at half height, for a Gaussian. It takes one vibration along the line for all those in the cell, and so is narrower than they would give wherever soft and stiff ones both take part. A cross-section is for direct capture by many phonons alone, into one final structure, and is the coefficient over √(3kT/m), with the density-of-states mass. It leaves out capture through excited or hydrogen-like states, other vibrations, Auger capture and light, so a real one can be far larger. The carrier is taken to be in its band, though many oxides trap holes by themselves. A host's atom between the sites, with an empty site beside it, has sometimes just swung aside by about 1 Å, with its bonds whole. A small v is a vacancy.", "notes_with_values_in_HSE06_unless_they_name_another_method": ["Some of these results are doubtful; see the notes after them."], "band_gap_eV": {"HSE06": 5.29, "DD-r²SCAN": 5.59, "HISS": 6.02, "r²SCAN": 4.36}, "level_above_valence_band_eV": {"HSE06": 0.96, "DD-r²SCAN": 1.1, "HISS": 1.22, "r²SCAN": 0.56}, "distance_between_the_minima_u½Å": {"HSE06": 0.57, "DD-r²SCAN": 0.6, "HISS": 0.6, "r²SCAN": 0.59}, "longest_move_of_an_atom_Å": {"HSE06": 0.05, "DD-r²SCAN": 0.05, "HISS": 0.05, "r²SCAN": 0.05}, "states": [{"charge": 1, "net_spin_μB": 3, "relaxation_energy_eV": {"HSE06": 0.18, "DD-r²SCAN": 0.2, "HISS": 0.2, "r²SCAN": 0.17}, "phonon_energy_meV": {"HSE06": 67, "DD-r²SCAN": 69, "HISS": 66, "r²SCAN": 64}, "Huang_Rhys_factor": {"HSE06": 2.7, "DD-r²SCAN": 3.0, "HISS": 3.0, "r²SCAN": 2.7}}, {"charge": 0, "net_spin_μB": 2, "relaxation_energy_eV": {"HSE06": 0.19, "DD-r²SCAN": 0.2, "HISS": 0.21, "r²SCAN": 0.11}, "phonon_energy_meV": {"HSE06": 71, "DD-r²SCAN": 68, "HISS": 71, "r²SCAN": 63}, "Huang_Rhys_factor": {"HSE06": 2.6, "DD-r²SCAN": 2.9, "HISS": 2.9, "r²SCAN": 1.7}}], "electron_capture": {"reaction": "Zn_C(+1) + e⁻ → Zn_C(0)", "centre": "attractive", "energy_released_eV": {"HSE06": 4.33, "DD-r²SCAN": 4.48, "HISS": 4.8, "r²SCAN": 3.8}, "barrier_rests_on_an_extended_curve_in": "HSE06, DD-r²SCAN, HISS and r²SCAN", "barrier_on_the_curves_eV": {"HSE06": "over 2.5", "DD-r²SCAN": "over 2.5", "HISS": "over 2.5", "r²SCAN": "over 2.5"}, "Marcus's_barrier_eV": {"HSE06": "over 2.5", "DD-r²SCAN": "over 2.5", "HISS": "over 2.5", "r²SCAN": "over 2.5"}, "emitted_light_eV": {"HSE06": 4.15, "DD-r²SCAN": 4.29, "HISS": 4.59, "r²SCAN": 3.69}, "its_width_at_0_K_eV": {"HSE06": 0.26, "DD-r²SCAN": 0.27, "HISS": 0.28}, "absorbed_light_that_frees_the_carrier_eV": {"HSE06": 4.51, "DD-r²SCAN": 4.69, "HISS": 5.0, "r²SCAN": 3.97}, "doubts_on_the_cross_section": "In HSE06 the capture releases over three times its relaxation energy, where one vibration gives far too little, and other routes usually take over. An attractive centre often captures much faster through its hydrogen-like states.", "direct_multiphonon_cross_section_at_300_K_cm²": {"HSE06": "under 1e-24", "DD-r²SCAN": "under 1e-24", "HISS": "under 1e-24", "r²SCAN": "under 1e-24"}, "in_HSE06": {"coupling_eV_per_u½Å": 0.021, "coupling_taken_at": "Zn_C(0)", "Sommerfeld_factor_at_300_K": 17.0}}, "hole_capture": {"reaction": "Zn_C(0) + h⁺ → Zn_C(+1)", "centre": "neutral", "energy_released_eV": {"HSE06": 0.96, "DD-r²SCAN": 1.1, "HISS": 1.22, "r²SCAN": 0.56}, "barrier_rests_on_an_extended_curve_in": "r²SCAN", "Marcus's_barrier_eV": {"HSE06": 0.83, "DD-r²SCAN": 1.01, "HISS": 1.27, "r²SCAN": 0.32}, "emitted_light_eV": {"HSE06": 0.78, "DD-r²SCAN": 0.9, "HISS": 1.02, "r²SCAN": 0.39}, "its_width_at_0_K_eV": {"HSE06": 0.26, "DD-r²SCAN": 0.28, "HISS": 0.27, "r²SCAN": 0.25}, "absorbed_light_that_frees_the_carrier_eV": {"HSE06": 1.15, "DD-r²SCAN": 1.3, "HISS": 1.43, "r²SCAN": 0.67}, "doubts_on_the_cross_section": "In HSE06 the capture releases over three times its relaxation energy, where one vibration gives far too little, and other routes usually take over.", "direct_multiphonon_cross_section_at_300_K_cm²": {"HSE06": 1.1e-19, "DD-r²SCAN": 3.4e-20, "HISS": 6.5e-22, "r²SCAN": 7.9e-17}, "its_range_among_the_hybrids_in_decades": 2.2, "in_HSE06": {"coupling_eV_per_u½Å": 0.074, "coupling_taken_at": "Zn_C(0)", "Sommerfeld_factor_at_300_K": 1.0, "coefficient_at_300_K_cm³_per_s": 1.6e-12, "cross_section_cm²": {"150 K": 9.2e-20, "450 K": 2e-19}, "its_activation_energy_near_300_K_eV": 0.03}}, "agreement_between_methods": {"the_level_lies": {"in the gap's lower half": "HSE06, DD-r²SCAN, HISS and r²SCAN"}, "the_lower_barrier_on_the_curves_is": {"the hole's": "HSE06, DD-r²SCAN, HISS and r²SCAN"}, "the_electron's_capture_is": {"inverted": "HSE06, DD-r²SCAN, HISS and r²SCAN"}, "the_hole's_capture_is": {"inverted": "HSE06, DD-r²SCAN, HISS and r²SCAN"}, "range_of_λ_among_the_hybrids_as_percent_of_its_mean": 11}, "atoms_in_HSE06": {"orbital_that_takes_the_carrier": "By Löwdin's projections at x = 0.5 and one k-point, which can make like atoms differ, it has 43% on C4 (mostly p), 7% on Zn1 (mostly p) and 7% on C2 (mostly p), and 6% on the half of the atoms that is furthest from the defect.", "bonds_and_near_distances_that_change_most_Å_from_+1_to_0": ["C4–Zn1 1.826 → 1.765", "C11–C6 1.540 → 1.514", "C12–C7 1.540 → 1.516", "C10–C5 1.540 → 1.516", "C8–C2 1.495 → 1.477", "C3–C9 1.495 → 1.481"], "columns": "atom | place at x = 0, in Å from the defect's middle | move to x = 1, in Å | moments at x = 0 and 1, in μB", "nearest_atoms": ["Zn1 | 0.00 0.00 0.00 | 0.03 0.03 0.04 | 0.45 0.32", "C1 | -1.05 1.05 -1.05 | 0.00 -0.03 0.00 | 0.30 0.29", "C2 | -1.05 -1.05 1.05 | 0.00 0.00 -0.04 | 0.30 0.26", "C3 | 1.05 -1.05 -1.05 | -0.03 0.00 0.00 | 0.30 0.29", "C4 | 1.05 1.05 1.05 | 0.00 0.00 -0.01 | 0.30 0.01", "C5 | 1.81 0.01 1.81 | 0.01 0.02 0.01 | 0.04 0.01", "C6 | 1.81 1.81 0.01 | 0.02 0.02 0.02 | 0.04 0.01", "C7 | 0.01 1.81 1.81 | 0.02 0.01 0.01 | 0.04 0.01", "C8 | -1.81 -1.81 0.01 | -0.01 -0.01 0.00 | 0.04 0.02", "C9 | 0.01 -1.81 -1.81 | 0.00 -0.01 -0.01 | 0.04 0.02", "C10 | 2.70 0.90 2.70 | 0.01 0.00 0.01 | 0.04 0.00", "C11 | 2.70 2.70 0.90 | 0.01 0.01 -0.01 | 0.04 0.00", "C12 | 0.90 2.70 2.70 | 0.00 0.01 0.01 | 0.04 0.00"]}, "curves_in_HSE06": {"columns": "x | Q in u½Å | the cell's energy in eV above its own minimum, of Zn_C(+1) | of Zn_C(0). Brackets mark a point that the curve leaves out, as one charge's electrons are changing their state there or before it, and a dash one that wasn't obtained.", "points": ["-4.08 | -2.31 | 2.589 | –", "-2.95 | -1.67 | 1.389 | –", "-1.89 | -1.07 | 0.589 | –", "-0.89 | -0.51 | 0.135 | (0.302)", "0.00 | 0.00 | 0.000 | 0.185", "0.25 | 0.14 | 0.011 | 0.105", "0.50 | 0.28 | 0.044 | 0.047", "0.75 | 0.42 | 0.100 | 0.012", "1.00 | 0.57 | 0.179 | 0.000", "1.86 | 1.05 | 0.635 | 0.147", "2.72 | 1.54 | 1.402 | 0.613", "3.57 | 2.02 | 2.481 | 1.414", "4.43 | 2.51 | 3.939 | 2.617"]}, "host_crystal": {"primitive_cell_Å": ["0.0000 1.7799 -1.7799", "-1.7799 -1.7799 0.0000", "0.0000 1.7799 1.7799"], "supercell_matrix": [[-3, 0, 3], [-3, 0, -3], [-3, -6, -3]], "nearest_image_Å": 10.7, "means_over_directions_in_r²SCAN": {"optical_permittivity": 5.78, "static_permittivity": 5.78}, "masses_of_one_band_and_valley_in_HSE06": {"electron": {"density_of_states": 0.48, "harmonic_mean": 0.37}, "hole": {"density_of_states": 0.61, "harmonic_mean": 0.33}}}, "notes_on_the_results": {"notes_with_values_in_HSE06_unless_they_name_another_method": ["In the search for starts Zn_C(0) had another spin within 0.1 eV, so its spin is undecided.", "In r²SCAN the carrier changes its orbital on the defect between the minima. The curves keep to one orbital, so barriers beyond that change are less sure."]}, "run_times": ["HSE06 relaxation and search for lower electronic states in our DFT code, 3 runs (216 atoms): 23 to 42 s each on one H100.", "HSE06 in our DFT code: both charges' relaxations, the points of both curves, and the searches for lower electronic states (216 atoms): 235 s on one H100.", "HSE06 relaxation of the perfect supercell, and band edges in the primitive cell, in our DFT code (216 atoms): 9 s on one H200.", "HSE06 electron–phonon couplings with the band edges in our DFT code (216 atoms): 78 s on one H100.", "DD-r²SCAN in our DFT code: both charges' relaxations, the points of both curves, and the searches for lower electronic states (216 atoms): 266 s on one H100.", "DD-r²SCAN relaxation of the perfect supercell, and band edges in the primitive cell, in our DFT code (216 atoms): 15 s on one H200.", "HISS in our DFT code: both charges' relaxations, the points of both curves, and the searches for lower electronic states (216 atoms): 265 s on one H100.", "HISS relaxation of the perfect supercell, and band edges in the primitive cell, in our DFT code (216 atoms): 27 s on one H200.", "r²SCAN in our DFT code: both charges' relaxations, the points of both curves, and the searches for lower electronic states (216 atoms): 1,229 s on 32 vCPUs (AMD EPYC 9755).", "r²SCAN relaxation of the perfect supercell, and band edges in the primitive cell, in our DFT code (216 atoms): 27 s on 32 vCPUs (Intel Xeon)."]}